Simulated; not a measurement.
{"formula": "Cs2PaU3O12", "space_group": "R-3m", "property": "magnetic ground state among collinear orders", "method": {"name": "r²SCAN", "program": "dft", "known_error": "On compounds of Ce, Yb and the actinides in our tests, it told rightly whether a magnet has a net moment or is an antiferromagnet in 29 of 41, and gave moments to 30 of 43 that have no magnetic order. Its competing phases and elements may have used any of our builds. Put on one zero, their energies agreed within 0.13 meV per atom in nine of ten, but about one magnetic run in fifty ended in another state."}, "notes": ["The moments are spins alone, and a site's is that within a sphere whose radius is about 0.4 of its atom's shortest bond.", "The values with spin–orbit coupling rest on a further run, with no atom moved and the spins started along c. All the others leave it out.", "The polarisation is averaged over about 0.1 eV.", "Few compounds of Pa have been made, so a missing competing phase is likelier than usual.", "r²SCAN can give a metal moments that are too large, or that the real one lacks, and can choose the wrong order."], "caution": "Some of these results are doubtful; see the notes after them.", "structure": {"cell": {"a": 7.938, "c": 19.436}, "sites": [["Cs", "6c", 0, 0, 0.3764], ["Pa", "3a", 0, 0, 0], ["U", "9d", 0.5, 0, 0.5], ["O", "18h", 0.1268, 0.8732, 0.1866], ["O", "18h", 0.1303, 0.8697, 0.9369]], "relaxed_in": "r²SCAN", "starting_structure": "a calculated one from the Alexandria database"}, "values": {"magnetic_order": "ferromagnetic", "kind_of_order_is_decided_in_this_method": false, "net_moment_μB_per_formula_unit": 1.0, "magnetisation_T": 0.033, "site_moments_μB": {"U": 0.3}, "spin_polarisation_at_fermi_level_percent": 100, "whole_band_gap_of_the_insulating_spin_eV": 2.83, "with_spin_orbit": {"sizes_of_spin_moments_μB": {"U": 0.24}, "net_spin_moment_μB_per_formula_unit": 0.83}, "without_it_on_the_same_k_points": {"sizes_of_spin_moments_μB": {"U": 0.3}, "net_spin_moment_μB_per_formula_unit": 1.0}, "list_of_orders": [{"order": "spins opposed in none of the U–U pairs at 3.97 Å and half at 6.87 Å", "energy_meV_per_magnetic_atom": 0.0}, {"order": "parallel spins", "energy_meV_per_magnetic_atom": 0}, {"order": "spins opposed in 2/3 of the U–U pairs at 3.97 Å and 1/3 at 6.87 Å", "energy_meV_per_magnetic_atom": 9.4}, {"order": "spins opposed in 2/3 of the U–U pairs at 3.97 Å and half at 6.87 Å", "energy_meV_per_magnetic_atom": 9.4}]}, "ground_state": {"method": "r²SCAN", "program": "dft", "energy_above_hull_meV_per_atom": 10}, "notes_on_the_results": {"notes": ["By their coarse meshes of k-points, the list's energies can be several meV off.", "The magnetic order is undecided, since the lowest states are too close to rank with confidence. One of them has opposed spins and no net moment, and the values are for another. The pairs that O bridges at over 140° are U–O–U at 3.97 Å (140°).", "This is the lowest state found from seven collinear starts. The list's distances and energies, per U, are from rougher runs with fewer k-points, on the structure relaxed from parallel spins. With the full k-points, and relaxed only where that promised a gain, the best other state lies within 0.1 meV per U of it. The list leaves out further states, from +9.8 up.", "The ground state's Fermi level lies less than 0.1 eV above a gap of about 1.9 eV, with 1 electron between them for every 18 atoms, and about 0.1 eV below a gap of about 0.7 eV, with 2 holes between them for every 18 atoms. It is a half-metal, with its gap in the minority spin. r²SCAN puts the filled 5f levels of protactinium and uranium too high and the empty ones too low, which can close a gap, and then makes its magnetic order and spin polarisation unreliable. Such salts are usually insulators, so the real crystal may well have a gap."]}}